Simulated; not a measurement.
{"formula": "La2Pd15Au2", "space_group": "R-3m", "property": "orbital make-up of the electronic states", "method": {"name": "r²SCAN, with Löwdin's projections of the states", "program": "our DFT code", "known_error": "In our tests on 61 crystals, our DFT code and VASP agreed within 0.05 eV on a centre and 1 point on a share nine times in ten, but another choice of orbitals often changes a share by 10 to 60% of itself, and typically moves a centre by 0.1 eV, or by 0.3 for an early metal's d and 0.7 for a metal's p."}, "notes": ["Our DFT code projects the states on free atoms' orbitals, made orthogonal by Löwdin's method, and our own script averages over energy, so counts and shares are approximate.", "A shell's centre is the mean energy of the middle 80% of its filled states, over all its element's atoms, and its marks are the means around their 10% and 90% points. Its count includes its share of the bonds, so a formally empty shell has one too.", "Energies are from the Fermi level, and states are counted down to −12 eV, or −17 for La 5d. A shell may have gaps between its marks, so its centre is a mean and needn't be a level. Weight in a distant band can pull a mark far out, and the centre too.", "Densities of states are of both spins, and are converged to about 5%, except beside narrow peaks and in dips. Those at the Fermi level are averaged over about 0.1 eV, so beside a steep edge they take in its tail.", "The rest of the states lies in shells that aren't named, such as most elements' outer s, or in no orbital, as between the atoms. Most metals' empty p shells aren't projected on, so their neighbours' counts and shares take in part of that weight.", "The d shell of La is wide enough to take in part of the neighbours' states, so its weight in the filled states and at the Fermi level can be too high.", "The f shell of La is empty in the free atom, so its count is mixed in from other states, and its weight in the filled states and at the Fermi level depends much on the projection.", "These states are calculated without spin–orbit coupling, which would split Au 5d."], "structure": {"cell": {"a": 9.161, "c": 13.608}, "sites": [["La", "6c", 0, 0, 0.3397], ["Pd", "9d", 0.5, 0, 0.5], ["Pd", "18f", 0.3038, 0, 0], ["Pd", "18h", 0.1642, 0.8358, 0.4876], ["Au", "6c", 0, 0, 0.101]], "relaxed_in": "r²SCAN", "starting_structure": "a calculated one from the Alexandria database"}, "values": {"filled_shells": {"La 5d": {"electrons_per_atom": 1.8, "centre_eV": -2.69, "lower_mark_eV": -4.7, "upper_mark_eV": -0.8}, "La 4f": {"electrons_per_atom": 0.2, "centre_eV": -1.98, "lower_mark_eV": -4.0, "upper_mark_eV": -0.6}, "Pd 4d": {"electrons_per_atom": 9.3, "centre_eV": -2.52, "lower_mark_eV": -4.6, "upper_mark_eV": -0.7}, "Au 5d": {"electrons_per_atom": 9.7, "centre_eV": -4.08, "lower_mark_eV": -5.3, "upper_mark_eV": -1.7}}, "states_at_the_fermi_level_per_eV_per_atom": 1.04, "mean_states_per_eV_per_atom_in_ranges_from_the_fermi_level": {"−1.5 to 0 eV": 1.62, "−0.3 to 0 eV": 1.06, "0 to 0.3 eV": 0.64, "0 to 1.5 eV": 0.39}, "shares_at_the_fermi_level_percent": {"Pd 4d": 85, "La 5d": 3, "Au 5d": 1, "the rest": 10}, "states_at_the_fermi_level_per_eV_per_atom_of_its_element": {"La 5d": 0.25, "La 4f": 0.025, "Pd 4d": 1.12, "Au 5d": 0.14}}, "ground_state": {"method": "r²SCAN", "program": "our DFT code", "energy_above_hull_meV_per_atom": 24, "magnetic_order": "none"}, "notes_on_the_results": {"notes": ["Within 1.5 eV of the Fermi level the density of states, per eV and atom and averaged over about 0.1 eV, is highest (2.40) at −1.15 eV. Within 1.5 eV of the Fermi level it is lowest (0.30) at +0.60 eV."]}, "run_times": {"this_property": ["Our DFT code, r²SCAN single point with density of states (19 atoms, 5×5×5 k-mesh, 10×10×10 k-mesh for the density of states): 93 s on 16 vCPUs (Intel Xeon)."]}}